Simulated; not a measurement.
{"film": "Ru", "face": "Ru(10-15)", "precursor": "Ru(Me-amd)2(CO)2", "co_reactants": ["H2O"], "abbreviations": {"HMe-amd": "N,N'-dimethylacetamidine, C4H10N2", "Me-amd": "N,N'-dimethylacetamidinate, C4H9N2"}, "about": "A calculated cycle of thermal atomic layer deposition (ALD), in growth on one face of the film itself, so it says nothing of nucleation on another material. Its values are calculated, and use a measurement only where they say so. The precursor and the process may never have been tried, and volatility wasn't calculated. * marks an adsorbed species, (g) a gas and (s) a solid. Formulas show which atoms are joined, and no multiple bonds.", "caveat": "In rev-vdW-DF2's tests of this slab with Cl, CO and an adatom, a finer k-mesh than the energies' moved an energy of adsorption by up to 0.01 eV (0.6%), a wider cell (where the site was the same) by 0.01 eV (0.6%), and more held layers by 0.13 eV (7.0%), where the percentages are of those energies' mean size.", "series": ["Thermal ALD on Ru(10-15) with H2O, in which the metal's precursor changes", "Thermal ALD on Ru(10-15) from Ru(Me-amd)2(CO)2, in which the co-reactant changes", "Thermal ALD from Ru(Me-amd)2(CO)2 and H2O, in which the film or its face changes"], "conditions": "Ru(Me-amd)2(CO)2 at 10 Pa for 2 s, then H2O at 100 Pa for 10 s, each followed by 5 s in vacuum.", "method": {"slab": "The slab was cut from the crystal at rev-vdW-DF2's lattice (a = 2.711, c = 4.276 Å), and is 7.2 Å thick, with its lowest 50% of atoms held. It has narrow (0001) terraces, between steps of both close-packed sorts.", "dft": "Plane-wave PAW DFT in our DFT code. Each adsorbed fragment and each step was calculated alone on a slab about 11 to 14 Å wide. Learned potentials proposed poses and paths, and rev-vdW-DF2 gave the structures and the adsorbates' harmonic vibrations. r²SCAN+rVV10, optB88-vdW and RPBE are single points on those. optB88-vdW is close kin to rev-vdW-DF2, so their agreement shows little. RPBE has no dispersion, and can leave a molecule unbound on those structures, which acts as a false barrier to its landing, so its kinetics means little for bulky precursors.", "network": "The steps were listed by rule: the loss of each ligand, the scissions of small fragments, chosen transfers of H and of ligands, and the ways to volatile products. A step outside that list may be faster. A metal complex or silane that any of our cycles doses is taken only in the pose in which it lands, even where a step makes it on the face. Some have a form that is lower by 0.2 to about 2 eV, so such a step can be far too slow. A larger ligand breaks down only by the one or two routes that a rough search with the learned potential PET-MAD found easiest, and takes H in one order. That choice matters: for one Ru precursor, adding other cycles' carbon fragments cut the growth 7 to 600 times, and the precursor's own deposition thousands of times.", "rates": "Harmonic transition-state theory, on the adsorbates' own modes less a saddle's lowest, with those under 50 cm⁻¹ raised to that, and ideal gases with their full entropy. There's no tunnelling, and equivalent paths count once. Diffusion and a molecule's landing in its adsorbed state are assumed to have no barrier. An atom joins or leaves a solid, with no barrier, as a bare adatom. On a flat face a lone one usually lies well above the solid, so the last ligand may leave more easily at a real step or island. A metal atom can also do so with one of the face's O, as at a kink, and in a further run with one halogen. Either can give etching, which may or may not be real. Where DFT's layers of a compound film's own elements, or of Al or Zn, gather into islands, atoms also pass straight between those and the solids, which can speed etching as well as growth, though a step's values are a lone adatom's. Other atoms first have to leave theirs.", "simulation": "Our own mean-field rate equations, with 15 sites a nm² and nothing fitted to measurements, ran from the clean face for up to 100 cycles. Residues can go on building up for thousands, so even a growth that isn't marked as still changing may later fall, or stop. By-products never return, one with a metal, Si or B but no C or H leaves no faster than its vapour pressure in that functional allows (where it isn't also a reactant, and the calculated solids and 100 Pa of O2 can make it up; RPBE's is often many powers of ten above the others', and can give false etching), and the face keeps its structure. In a cycle, residues stay on top and block the face, and a solid that their chemical potentials favour is only noted. The precursor was also run by itself, on the steps that all its cycles on this face share, and once more with its metal's carbides, nitrides, oxides and phosphides free to grow and one atomic layer of the film within reach. Any carbon of its own can also become graphite, with no barrier, in a third such run, and in no other. In those three its own O, and its N except on a nitride, are crowded as its other fragments are. No other solid has a surface of its own, so the model can miss the growth of an oxide that ends a real window. The cycles ended sooner only where they repeated exactly, or were very slow to integrate. Any others are marked as still changing if their deposit varied by over 5% plus 0.005 atoms a nm² in the last 30, unless they swing. A swing's mean can depend on the time steps. Bare foreign adatoms that are under 1e-20 a site name no solid, unless the face also holds islands of them, or bare carbon chains.", "crowding": "A fragment's binding weakens as in DFT's layers of it, or of one with the same two or more atoms other than H, and steeply beyond the densest, which a small cell can make too sharp for a large ligand. Any other, and NH3, is raised by the layer's spreading pressure times its van der Waals footprint, and if it's volatile by at most its binding. Any attraction in DFT's layers is left out, unless single atoms gather into islands. A gas with a calculated vapour pressure counts as volatile above 1e-4 Pa, a sharp switch that can itself start or stop the growth. Only this cycle's own layers lend their curves, so another cycle on this face may crowd the same fragment differently. A molecule that may lie on top of the layer takes almost no room, so one that evaporates slowly can pile up past a layer. A metal complex's saddle is raised as its reactants are, and any other by the mean of its two sides. There are no hydrogen bonds between unlike species, so NH3 and H2O are hindered too much. In 5678 of our rev-vdW-DF2 calculations of a fragment or a saddle in a layer of another, made after this rule was chosen, the mean rise was 0.52 eV, and 0.80 eV by this rule, whose mean error was 0.50 eV (77% of the rises' mean size). 40% of those layers were of O, CO, Cl or F, and 75% on pure metals. A full layer can jam, since a step's products need their whole size in it, which can give a false lack of growth. Growth can be very sensitive to those sizes: making one residue 7% smaller cut one cycle's a hundredfold, and giving fragments that differ only in H their own sizes, in place of one, moved some onsets by over 200 K, in several functionals alike. The model also assumes that H crowds only H, that bare metal atoms crowd only each other, that a co-reactant's own O, N, halogen, Si, B, Al or Zn species crowd only each other (but for O beside a halide or oxide precursor), and that all the rest crowd each other. In DFT's layers those groups do crowd each other. The assumption stands in for a real layer's defects and for reactions on top of it, so the groups' amounts can add up to more than a real face holds. One further run has a single group. Where a layer was calculated in two cells, and its lone fragment binds more strongly in the wider one than in the narrower, that gain is left out, as is any smaller repulsion."}, "checks_against_measurements": ["This model missed our pass mark against published processes (70% of each outcome right, and temperatures within 50 K, better than guessing their median and 75% in order). So did an earlier version, whose cases guided its changes. It ran at its own doses, on flat faces, and is fitted to no case, but wasn't built blind to any. Growth counted, self-limited or not, at any temperature that the paper tried, unless one foreign solid stayed favoured. The figures are rev-vdW-DF2's. Its new cases are too few for a pass. Of 6 processes that grew the metal, it grew it in 3, but all of those are just old cases with one more dose. In 6 that grew an oxide or a nitride, it grew no metal, but nothing else either. For 7 precursors, its temperatures of decomposition were a mean 219 K from the published ones (42% of the absolute temperature; +162 K with its sign), or 120 K (23%; +40 K) if their carbon can become graphite, against 85 K for guessing their median. Many of the published ones are only upper bounds, and one is disputed. On the old cases, which are no test of the changes, it grew the metal in 19 of the 24 that did (RPBE in 4, and rev-vdW-DF2 in 2 if every adsorbate crowds every other), and wrongly in 3 of the 11 that didn't. It was off by 78 K (16%; +58 K) in 18 lowest reported temperatures of growth, against 47 K for guessing, and by 267 K (50%; +255 K) in 8 of decomposition, or 126 K (24%; +37 K) with graphite, against 86 K. Temperatures outside 50 to 650 °C count as those ends, and without graphite 9 of the 15 precursors didn't decompose below 650 °C. Most of the processes that grew the metal burn the ligands of Ru, Rh or Ir, and none confirms the model's growth from a chloride, or of a silicide or an aluminide.", "Against the tabulated enthalpies of 26 whole reactions of 12 precursors (halides, carbonyls and RuO₄), for each molecule of precursor, the mean absolute error was 1.57 eV (47% of the mean size) in rev-vdW-DF2, 1.59 (47%) in r²SCAN+rVV10, 1.94 (57%) in optB88-vdW and 1.76 (52%) in RPBE. Every one was too far uphill in every method, so the methods' spread doesn't show this error. VASP repeated three of them in all but RPBE, and was a further 0.05 to 0.36 eV uphill (2% to 13% of the error). In rev-vdW-DF2, 93 differences between them of over 0.3 eV (5.1 on average) were 15% off, and 95% had the right sign. So rev-vdW-DF2 missed our pass mark (0.5 eV and 15%). For 3 that burn two precursors' ligands, the mean absolute error was 5.53 eV (8.9% of the mean size) in rev-vdW-DF2, 4.46 (7.1%) in r²SCAN+rVV10, 5.67 (9.1%) in optB88-vdW and 4.88 (7.8%) in RPBE. So rev-vdW-DF2 missed our pass mark (the same).", "Against 15 barriers of small molecules on Ru, Rh, Ir and NiAl, derived from measurements (three are those of functionals that match molecular beams, one of them RPBE), the mean absolute error was 0.41 eV (46% of the mean size) in rev-vdW-DF2, 0.50 (55%) in r²SCAN+rVV10, 0.35 (39%) in optB88-vdW and 0.16 (18%) in RPBE. On average rev-vdW-DF2 put the 7 from the gas 0.56 eV (77%) too low, the 5 splittings on the surface 0.29 eV (31%) too low and the 3 recombinations 0.28 eV (22%) too high. In rev-vdW-DF2, 29 differences between them of over 0.2 eV (0.87 on average) were 58% off, and 86% had the right sign. So rev-vdW-DF2 missed our pass mark (0.2 eV and 25%, with differences under 50% off and 85% right in sign). RPBE met it. Trends between faces are barely tested. No measured case had a halogen, a precursor or a large ligand, or was on Mo or a silicide.", "Against 9 binding energies of H, O and small molecules on Ru, Rh and Ir, derived from measurements, the mean absolute error was 0.33 eV (29% of the mean size) in rev-vdW-DF2, 0.49 (43%) in r²SCAN+rVV10, 0.33 (29%) in optB88-vdW and 0.29 (25%) in RPBE. In rev-vdW-DF2, all of them were too strong. RPBE's error is mostly that of NH₃ and two alkanes, which it binds too weakly or not at all. In rev-vdW-DF2, 7 differences between them of over 0.2 eV (0.61 on average) were 25% off, and 100% had the right sign. So rev-vdW-DF2 missed our pass mark (0.2 eV and 25%, with differences under 50% off and 85% right in sign). Trends between faces are barely tested. No measured case had a halogen, a precursor or a large ligand, or was on Mo or a compound."], "this_network": {"fragments": 79, "steps": {"with a saddle": 127, "with no saddle on their lowest proposed path": 2, "with an estimated top": 1}, "layers": 17}, "how_steps_are_given": "Each functional's list is the reaction energy and the barrier (electronic, in eV), and log10 of the rate constant per second at 200, 300 and 400 °C. All are for the bare face, and count from reactants that lie apart, so crowding changes them. A rate is the constant times each reactant's coverage, and a landing's is for one site at its dose's pressure. The bonds and the prefactor are rev-vdW-DF2's, and the prefactor goes with the electronic barrier at 300 °C. The lists of fastest steps rank only scissions, chosen transfers and desorption, and not additions or most other reverse steps, which may be faster.", "cycle": {"simulation": "rev-vdW-DF2's at 275 °C", "outcome": "self-limited growth", "its last cycle's balance for each Ru atom, to two figures, without traces but with side reactions, which an endless supply of gas can make huge": "Ru(Me-amd)2(CO)2(g) + 2.3 H2O(g) → Ru(s) + 1.4 CH3NC(CH3)NCH2(g) + 1.2 CO2(g) + 1.1 HCN(g) + 1.9 CO(g) + 5 H2(g)", "doubt": "For its gases to leave at 275 °C, the model's crowding has to weaken their binding: CH3NC(CH3)NCH2's by at least 1.5 eV. On a real face they may stay, or react in another way.", "route": "One closed route along that cycle's net flows, for one unit of Ru. Others run beside it, so its net reaction needn't be the balance. On balance this route takes up no H2O.", "net": {"reaction": "Ru(Me-amd)2(CO)2(g) → Ru(s) + 2 CH3NC(CH3)NCH2(g) + 2 CO(g) + H2(g)", "electronic energy, and free energy at 200, 300 and 400 °C with each gas at 1 bar, in eV": {"rev-vdW-DF2": [4.64, 1.37, 0.79, 0.21], "r²SCAN+rVV10": [5.06, 1.79, 1.21, 0.63], "optB88-vdW": [4.64, 1.37, 0.79, 0.21], "RPBE": [3.76, 0.49, -0.09, -0.67]}, "agreement": "The functionals disagree on the sign at 300 °C, where they differ by up to 1.30 eV, or 181% of its mean size.", "by_other_methods": {"about": "Enthalpy at 298 K, partly from measurement. The gases and the solid's free atoms are in each method, in Gaussians, with rev-vdW-DF2's vibrations. The atoms condense by their elements' measured enthalpies of sublimation (CRC Handbook, 2000), and a compound forms from its elements in rev-vdW-DF2. It has no spin–orbit coupling, whose lowering of a heavy atom would put deposition further downhill. No rate or simulation uses it. Against the tabulated enthalpies of 12 reductions of gaseous halides and oxides by H₂, the mean absolute error was 0.46 eV (20% of the mean size) in ωB97M-V, 0.55 (23%) in ωB97M(2) and 0.35 (15%) in CCSD(T). So ωB97M-V missed our pass mark (0.5 eV and 15%). On the 26 reactions by which the slabs' methods were checked, the mean absolute error was 0.72 eV (21% of the mean size) in ωB97M-V, 0.85 (25%) in ωB97M(2) and 0.32 (9.4%) in CCSD(T). On the 3 that burn ligands, the mean absolute error was 1.68 eV (2.7% of the mean size) in ωB97M-V, 1.68 (2.7%) in ωB97M(2) and 0.32 (2.1%) in CCSD(T) (on the 1 that gave a value). No scored case had Rh or Ir.", "enthalpy_at_25_°C_eV": {"CCSD(T)": 3.5, "ωB97M-V": 3.1, "ωB97M(2)": 3.92}}}, "doses": [{"dose": "Ru(Me-amd)2(CO)2", "sum": "Ru(Me-amd)2(CO)2(g) → Ru(s) + 2 CH3NC(CH3)NCH2(g) + 2 CO(g) + H2(g)", "steps": [{"step": "Ru(Me-amd)2(CO)2(g) → Ru(Me-amd)2(CO)2*", "rev-vdW-DF2": [-5.67, 0.0, 3.6, 3.6, 3.6], "r²SCAN+rVV10": [-6.44, 0.0, 3.6, 3.6, 3.6], "optB88-vdW": [-5.54, 0.0, 3.6, 3.6, 3.6], "RPBE": [-1.88, 0.0, 3.6, 3.6, 3.6]}, {"step": "Ru(Me-amd)2(CO)2* → Ru(Me-amd)(CO)2* + Me-amd*", "rev-vdW-DF2": [-1.55, 0.14, 11.5, 11.8, 12.0], "r²SCAN+rVV10": [-1.64, 0.12, 11.8, 12.0, 12.2], "optB88-vdW": [-1.56, 0.08, 12.2, 12.4, 12.5], "RPBE": [-2.07, 0.04, 12.5, 12.6, 12.7], "bonds_at_the_saddle": "Ru–N 2.56 Å", "log10_prefactor": 13.0}, {"step": "Ru(Me-amd)(CO)2* → Ru(Me-amd)(CO)* + CO*", "rev-vdW-DF2": [-0.17, 0.08, 12.0, 12.2, 12.3], "r²SCAN+rVV10": [-0.22, 0.09, 11.8, 12.0, 12.2], "optB88-vdW": [-0.1, 0.04, 12.4, 12.5, 12.6], "RPBE": [-0.2, 0.0, 13.0, 13.1, 13.1], "bonds_at_the_saddle": "Ru–C 2.26 Å", "log10_prefactor": 12.9}, {"step": "Ru(Me-amd)(CO)* → Ru(Me-amd)* + CO*", "rev-vdW-DF2": [-0.17, 0.15, 11.4, 11.6, 11.8], "r²SCAN+rVV10": [-0.23, 0.21, 10.7, 11.1, 11.4], "optB88-vdW": [-0.09, 0.1, 11.9, 12.1, 12.2], "RPBE": [0.1, 0.1, 11.6, 11.8, 12.0], "bonds_at_the_saddle": "Ru–C 2.36 Å", "log10_prefactor": 12.9}, {"step": "Ru(Me-amd)* → Ru* + Me-amd*", "note": "Its lowest proposed path had no saddle. Any further barrier is the height of a pose on that path over the lowest one.", "rev-vdW-DF2": [-0.16, 0.25, 11.0, 11.6, 12.0], "r²SCAN+rVV10": [-0.18, 0.3, 10.6, 11.2, 11.6], "optB88-vdW": [-0.17, 0.22, 11.4, 11.8, 12.2], "RPBE": [-0.17, 0.13, 12.4, 12.7, 12.9], "log10_prefactor": 13.8}, {"step": "Me-amd* → CH3NC(CH3)NCH2* + H*", "times": "2", "rev-vdW-DF2": [-0.16, 0.67, 7.3, 8.3, 9.0], "r²SCAN+rVV10": [-0.19, 0.7, 7.0, 8.1, 8.8], "optB88-vdW": [-0.1, 0.77, 6.3, 7.5, 8.3], "RPBE": [-0.09, 0.85, 5.5, 6.8, 7.7], "bonds_at_the_saddle": "C–H 1.54 Å", "log10_prefactor": 14.2}, {"step": "CH3NC(CH3)NCH2* → CH3NC(CH3)NCH2(g)", "times": "2", "rev-vdW-DF2": [3.74, 3.74, -20.5, -13.6, -8.9], "r²SCAN+rVV10": [4.12, 4.12, -24.5, -17.0, -11.7], "optB88-vdW": [3.71, 3.71, -20.1, -13.4, -8.6], "RPBE": [2.32, 2.32, -5.3, -1.1, 1.8], "log10_prefactor": 19.2}, {"step": "CO* → CO(g)", "times": "2", "rev-vdW-DF2": [2.17, 2.17, -6.0, -2.1, 0.7], "r²SCAN+rVV10": [2.4, 2.4, -8.5, -4.1, -1.1], "optB88-vdW": [2.03, 2.03, -4.6, -0.9, 1.7], "RPBE": [1.42, 1.42, 2.0, 4.5, 6.3], "log10_prefactor": 17.0}, {"step": "2 H* → H2*, with no saddle by assumption", "note": "Many starts of H2* fell apart as they relaxed on the learned potential PET-MAD, so the simulation lets it split and rejoin with no saddle, beside any path that has one. DFT didn't test that.", "reaction_energy_eV": {"rev-vdW-DF2": 0.68, "r²SCAN+rVV10": 0.75, "optB88-vdW": 0.67, "RPBE": 0.64}}, {"step": "H2* → H2(g)", "rev-vdW-DF2": [0.61, 0.61, 7.9, 9.0, 9.7], "r²SCAN+rVV10": [0.76, 0.76, 6.3, 7.6, 8.5], "optB88-vdW": [0.55, 0.55, 8.5, 9.5, 10.1], "RPBE": [0.41, 0.41, 10.0, 10.7, 11.1], "log10_prefactor": 14.3}, {"step": "Ru* → Ru(s)", "reaction_energy_eV": {"rev-vdW-DF2": -0.42, "r²SCAN+rVV10": -0.42, "optB88-vdW": -0.39, "RPBE": -0.36}}]}]}, "competing_reactions": {"fastest_steps_of_each_reactant_and_ligand": {"Ru(Me-amd)2(CO)2*": [{"step": "Ru(Me-amd)2(CO)2* → Ru(Me-amd)(CO)2* + Me-amd*", "values": "as above"}, {"step": "Ru(Me-amd)2(CO)2* → Ru(Me-amd)2(CO)* + CO*", "note": "Its top is the highest of several saddles.", "rev-vdW-DF2": [-1.06, 0.45, 8.1, 8.9, 9.5], "r²SCAN+rVV10": [-1.11, 0.54, 7.1, 8.1, 8.8], "optB88-vdW": [-1.07, 0.48, 7.8, 8.7, 9.3], "RPBE": [-1.18, 0.49, 7.6, 8.5, 9.2], "bonds_at_the_saddle": "Ru–C 3.23 Å", "log10_prefactor": 12.9}, {"step": "Ru(Me-amd)2(CO)2* → Ru(CH3NC(CH3)NCH2)(Me-amd)(CO)2* + H*", "note": "Its top is the highest of several saddles.", "rev-vdW-DF2": [-0.29, 0.73, 7.2, 8.3, 9.1], "r²SCAN+rVV10": [-0.34, 0.82, 6.3, 7.6, 8.5], "optB88-vdW": [-0.24, 0.87, 5.8, 7.1, 8.1], "RPBE": [-0.15, 0.93, 5.2, 6.6, 7.7], "bonds_at_the_saddle": "C–H 1.58 Å", "log10_prefactor": 14.8}, {"step": "Ru(Me-amd)2(CO)2* → Ru(Me-amd)2(CO)2(g)", "rev-vdW-DF2": [5.67, 5.67, -35.4, -24.9, -17.5], "r²SCAN+rVV10": [6.44, 6.44, -43.6, -31.6, -23.3], "optB88-vdW": [5.54, 5.54, -34.1, -23.8, -16.6], "RPBE": [1.88, 1.88, 4.9, 8.4, 10.8], "log10_prefactor": 25.0}], "H2O*": [{"step": "H2O* → OH* + H*", "rev-vdW-DF2": [-0.83, 0.5, 8.8, 9.4, 9.8], "r²SCAN+rVV10": [-0.91, 0.54, 8.4, 9.0, 9.5], "optB88-vdW": [-0.84, 0.55, 8.3, 9.0, 9.5], "RPBE": [-0.77, 0.69, 6.8, 7.7, 8.4], "bonds_at_the_saddle": "O–H 1.33 Å", "log10_prefactor": 13.8}, {"step": "Me-amd* + H2O* → HMe-amd* + OH*", "note": "Its lowest proposed path had no saddle. Any further barrier is the height of a pose on that path over the lowest one.", "rev-vdW-DF2": [-0.43, 0.36, 8.3, 8.8, 9.1], "r²SCAN+rVV10": [-0.41, 0.43, 7.6, 8.2, 8.6], "optB88-vdW": [-0.39, 0.37, 8.3, 8.8, 9.1], "RPBE": [-0.15, 0.51, 6.8, 7.5, 8.1], "log10_prefactor": 12.0}, {"step": "H2O* + O* → 2 OH*", "rev-vdW-DF2": [-0.44, 0.48, 7.6, 8.2, 8.7], "r²SCAN+rVV10": [-0.48, 0.53, 7.1, 7.8, 8.4], "optB88-vdW": [-0.46, 0.45, 7.9, 8.5, 8.9], "RPBE": [-0.44, 0.71, 5.1, 6.2, 7.0], "bonds_at_the_saddle": "O–H 1.22 Å, H–O 1.23 Å", "log10_prefactor": 12.5}, {"step": "H2O* → H2O(g)", "rev-vdW-DF2": [0.84, 0.84, 6.6, 8.0, 9.0], "r²SCAN+rVV10": [1.0, 1.0, 4.9, 6.6, 7.8], "optB88-vdW": [0.83, 0.83, 6.7, 8.1, 9.0], "RPBE": [0.41, 0.41, 11.2, 11.8, 12.2], "log10_prefactor": 15.4}], "Me-amd*": [{"step": "Me-amd* + H2O* → HMe-amd* + OH*", "values": "as above"}, {"step": "Me-amd* → CH3NC(CH3)NCH2* + H*", "values": "as above"}], "CO*": [{"step": "CO* → C* + O*", "rev-vdW-DF2": [-0.33, 0.89, 3.5, 5.1, 6.2], "r²SCAN+rVV10": [-0.4, 0.94, 3.0, 4.7, 5.9], "optB88-vdW": [-0.28, 0.9, 3.3, 5.0, 6.1], "RPBE": [-0.35, 0.93, 3.1, 4.8, 6.0], "bonds_at_the_saddle": "C–O 1.93 Å", "log10_prefactor": 13.0}, {"step": "CO* → CO(g)", "values": "as above"}]}, "the_precursor_alone": {"about": "One dose and purge of the precursor on the clean face at 400 °C, in rev-vdW-DF2's simulation.", "gases_given_off_less_taken_up_per_nm2": {"H2(g)": 35, "CO(g)": 20, "HCN(g)": 17, "CH3NC(CH3)NCH2(g)": 11, "Ru(Me-amd)2(CO)2(g)": -9.9, "N2(g)": 0.1, "CO2(g)": 0.014}, "left_on_each_nm2": {"C2*": 8.6}, "doubt": "For its gases to leave at 400 °C, the model's crowding has to weaken their binding: CH3NC(CH3)NCH2's by at least 1.1 eV. On a real face they may stay, or react in another way.", "one_of_its_routes": "Ru(Me-amd)2(CO)2(g) → Ru(s) + 2 CH3NC(CH3)NCH2(g) + 2 CO(g) + H2(g)", "steps": [{"step": "Ru(Me-amd)2(CO)2(g) → Ru(Me-amd)2(CO)2*", "values": "as above"}, {"step": "Ru(Me-amd)2(CO)2* → Ru(Me-amd)(CO)2* + Me-amd*", "values": "as above"}, {"step": "Ru(Me-amd)(CO)2* → Ru(Me-amd)(CO)* + CO*", "values": "as above"}, {"step": "Ru(Me-amd)(CO)* → Ru(Me-amd)* + CO*", "values": "as above"}, {"step": "Ru(Me-amd)* → Ru* + Me-amd*", "values": "as above"}, {"step": "Me-amd* → CH3NC(CH3)NCH2* + H*", "times": "2", "values": "as above"}, {"step": "CH3NC(CH3)NCH2* → CH3NC(CH3)NCH2(g)", "times": "2", "values": "as above"}, {"step": "CO* → CO(g)", "times": "2", "values": "as above"}, {"step": "2 H* → H2*, with no saddle by assumption", "values": "as above"}, {"step": "H2* → H2(g)", "values": "as above"}, {"step": "Ru* → Ru(s)", "values": "as above"}]}, "by_thermodynamics": {"about": "Each reactant's most favourable overall reaction by itself or with the film, whatever its rate, among the calculated solids and this network's gases, by rev-vdW-DF2's free energy at 300 °C.", "Ru(Me-amd)2(CO)2": {"reaction": "Ru(Me-amd)2(CO)2(g) → Ru(s) + 9/2 C(s) + CO2(g) + 2 N2(g) + 9/2 CH4(g)", "electronic energy, and free energy at 200, 300 and 400 °C with each gas at 1 bar, in eV": {"rev-vdW-DF2": [-3.36, -7.7, -8.5, -9.28], "r²SCAN+rVV10": [-3.4, -7.74, -8.54, -9.33], "optB88-vdW": [-3.38, -7.72, -8.52, -9.3], "RPBE": [-4.24, -8.58, -9.38, -10.17]}, "agreement": "The functionals agree on the sign at 300 °C, where they differ by up to 0.88 eV, or 10% of its mean size."}, "H2O": "none"}, "decomposition_in_the_gas": {"method": "Single points in Gaussian bases in our DFT code, on PBE0-D3(BJ) structures, for the single steps that a search with the learned potential OrbMol-v2 found likeliest. Saddles have transition-state theory's rates, and bonds that break without one a ceiling, from rejoining at every collision. The rates are for 10 Pa of the vapour in 100 Pa of N2, and are forward ones alone, so less is lost where the products rejoin. Surfaces, chains and routes of several steps aren't counted, and can be far faster. Against 5 measured rates of silanes' and aluminium alkyls' eliminations at high pressure, the rates were off by a mean factor of 18.1 in ωB97M-V, 19.8 in PBE0-D3(BJ) and 86.0 in r²SCAN-D4. As free-energy barriers, in ωB97M-V, 8 differences between them of over 0.2 eV (0.68 on average) were 29% off, and 100% had the right sign. So ωB97M-V missed our pass mark (tenfold, with differences under 50% off and 85% right in sign). No transition metal's rate was checked, nor the slowing at low pressure. These rates aren't in the simulation.", "Ru(Me-amd)2(CO)2": {"fastest_at_400_°C": "Ru(Me-amd)2(CO)2 → Ru(Me-amd)2(CO) + CO", "log10 of a ceiling on the calculated channels' forward rate per second at 200, 300 and 400 °C": {"ωB97M-V": [0.5, 3.6, 5.7], "PBE0-D3(BJ)": [-1.7, 1.6, 4.0], "r²SCAN-D4": [-1.7, 2.1, 3.8], "ωB97M(2)": [-1.5, 2.0, 4.4], "CCSD(T)": [-0.5, 2.7, 5.0]}}, "H2O": {"fastest_at_400_°C": "H2O → OH + H", "log10 of a ceiling on the calculated channels' forward rate per second at 200, 300 and 400 °C": {"ωB97M-V": [-45.4, -36.0, -29.4], "PBE0-D3(BJ)": [-44.1, -35.0, -28.5], "r²SCAN-D4": [-44.1, -34.9, -28.5], "ωB97M(2)": [-45.7, -36.3, -29.6], "CCSD(T)": [-45.7, -36.3, -29.6]}}}}, "simulated_growth": {"about": "Simulated every 25 °C. Growth is the metal's atoms a nm² in the last cycle, and counts from 0.15. It's unlimited, as in chemical vapour deposition, if it's over 30 or if a dose of the precursor by itself still deposits over a quarter as much after 200 to 1,900 s of it, on the shared steps, which lack any traps or routes that this cycle's add. That deposit may then still be changing, by tenfold or more. What one reactant deposits otherwise is named at about that share, and etching is a net loss of the metal. Such rates assume an endless supply of gas. Self-limited growth needn't be saturated, since the cycle may clear the residues that stop a reactant by itself. A window is where growth is self-limited, the metal's share of the deposit is within 9 at.% of the film's, the precursor doesn't go on depositing with its residues, and no foreign solid is named. One is named only if it's favoured at the end of every dose (in unlimited growth, of the precursor's), among the elements and the incomplete set of compounds, nearly all binary, that were calculated. The face also has to hold over one atom a nm² of each of its foreign elements, even if only in whole ligands, so a solid may be favoured within a window too. Of several, the one that gains most for each of its atoms is named, though another may be more stable. Where the cycles swing, and no solid passes that test in all of them, one that passes it in over half of them is named. Wherever growth passed those tests as self-limited, up to five cycles were also run with the precursor's dose 100 times as long, and likewise with that of any co-reactant with Al or Zn. The precursor's part of a deposit is its metal, and that co-reactant's is all the rest. Unless that part was then under 4.5 atoms a nm², or under 7.5 times the usual growth, whole runs followed with the dose 10 and 100 times as long, and one that swings gives its mean. A rise from one length to the next is steep if each usual dose's length adds over 0.15 atoms a nm², and over a quarter of the usual growth. Growth doesn't count as self-limited where that part passes 45 atoms a nm² (80 for the precursor on a metal, with a co-reactant of Si or B, or with one of Al or Zn where the precursor alone deposits under 0.15) with or after a steep rise, even if it then levels off. Where the hundredfold dose gave under 45, but over 13.5 and over 22.5 times the usual growth, a dose 1,000 times as long was run too, which counts only if its own rise is steep. All those runs start from the clean face, which a longer dose can poison sooner, so a rise can be missed. The amounts are given up to 400 °C, and not for the further runs. All four functionals put every checked deposition from a halide, a carbonyl or RuO4 too far uphill, by about half of its enthalpy's mean size, so a lack of growth, or etching, may be false even where they agree.", "doubt": "In the model all sites are alike, and each fragment and top has the best place that was found, so on this face every site can act as the step's edge, and the terraces have no paths of their own. As the precursor lands, a ligand already lets go of much of its hold on the metal, so its binding includes that, and its first barriers aren't those of the whole molecule. Whether a search finds such a form is partly chance, and can make similar precursors' binding differ by over 2 eV. The precursor's carbon has no sink in the model's main runs, so any that stays shuts the face, and limits the growth by assumption. A lack of deposition by the precursor alone, or a window's upper end, is therefore no sign that it's stable. In the other limit, if its carbon can also become graphite with no barrier, which may be too easy, the precursor alone first goes on depositing at 125 °C in rev-vdW-DF2. Only bare C atoms and chains become graphite, so any other fragments can jam the face, and delay that by over 100 K. Growth counts as self-limited at 150 to 650 °C in rev-vdW-DF2; 125 to 175 and 250 to 650 °C in optB88-vdW; 225 to 275 and 425 to 650 °C in RPBE, though it's unlimited at a lower temperature. Only thresholds tell the two apart, so it may still rise in step with the dose. At 75 °C in rev-vdW-DF2; 125 °C in optB88-vdW the cycles don't settle, but swing, and their mean is given. Such swings need the model's uniform layer, and may not be real.", "rev-vdW-DF2": {"outcomes": {"50 to 75 °C": "no growth of Ru", "100 °C": "no growth of Ru, with solid C favoured", "125 °C": "unlimited growth, with solid C favoured", "150 to 650 °C": "self-limited growth"}, "°C": [100, 150, 200, 250, 300, 350, 400], "Ru in a cycle": [0.15, 1.2, 8.3, 15, 16, 15, 13], "Ru from the precursor alone, with no sink for its carbon": [0.029, 0.012, 0.0051, 0.007, 0.012, 0.015, 0.028], "Ru from the precursor alone, if its residues can form solids, and its carbon graphite, with no barrier": [0.067, 5.2, 15, 44, 110, 280, 640], "still_changing_in_the_last_cycle": "100 to 125 °C", "earlier_cycles_that_did_grow_where_the_last_doesn't,_if_ten_or_more": {"50 °C": 14, "100 °C": 98}, "where_the_layer_swings_from_cycle_to_cycle_so_that_the_last_ones'_mean_is_given": "75 °C", "C left in broken ligands by its first dose": [10, 11, 12, 16, 17, 17, 17], "at_100_°C_where_the_cycles_give_no_growth": {"left_on_each_nm2": {"O*": 12, "H*": 3.8, "CHCNC*": 3.0, "C2*": 1.4}, "most_limiting_step": "None was confirmed. Making HCN* → HCN(g) ten times faster both ways raises the growth a few cycles later from 0.14 to 0.41, the most of 19 tried that pile up no residue, but that gain fades. Over the last 20 of 200 more cycles the mean growth is 0.083 with that haste, and 0.083 without. No other step was followed so long."}}, "r²SCAN+rVV10": {"outcomes": {"50 °C": "no growth of Ru, with solid C favoured", "75 to 175 °C": "no growth of Ru", "200 to 650 °C": "self-limited growth"}, "°C": [100, 150, 200, 250, 300, 350, 400], "Ru in a cycle": [0.021, 0.067, 0.64, 10, 11, 9.2, 9.4], "Ru from the precursor alone, with no sink for its carbon": [0, 0.027, 0.0097, 0, 0, 0, 0], "Ru from the precursor alone, if its residues can form solids, and its carbon graphite, with no barrier": [0, 0.17, 13, 38, 130, 350, 860], "still_changing_in_the_last_cycle": "150 to 175 °C", "earlier_cycles_that_did_grow_where_the_last_doesn't,_if_ten_or_more": {"175 °C": 63}, "C left in broken ligands by its first dose": [10, 11, 12, 17, 18, 18, 18], "at_175_°C_where_the_cycles_give_no_growth": {"left_on_each_nm2": {"O*": 12, "C2*": 7.9, "H*": 3.2, "CN*": 0.71}, "most_limiting_step": "CH3NC(CH3)NCH2* → CH3NC(CH3)NCH2(g), in the dose and purge of Ru(Me-amd)2(CO)2. Its barrier on the bare face is 4.12 eV. Made ten times faster both ways, it raises the growth a few cycles later from 0.12 to 0.73, the most of 26 tried that pile up no residue. Over the last 20 of 200 more cycles the mean growth is 0.48 with that haste, and 0.11 without."}}, "optB88-vdW": {"outcomes": {"50 °C": "unlimited growth, with solid C favoured", "75 to 100 °C": "no growth of Ru, with solid C favoured", "125 to 150 °C": "self-limited growth, with solid C favoured", "175 °C": "self-limited growth", "200 to 225 °C": "unlimited growth, with solid C favoured", "250 to 650 °C": "self-limited growth"}, "°C": [100, 150, 200, 250, 300, 350, 400], "Ru in a cycle": [0, 6.8, 36, 26, 25, 24, 20], "Ru from the precursor alone, with no sink for its carbon": [0, 0, 0.017, 0.017, 0.023, 0.023, 0.029], "Ru from the precursor alone, if its residues can form solids, and its carbon graphite, with no barrier": [0, 0, 110, 700, 3100, 8400, 18000], "atoms a nm² in a cycle with longer doses of Ru(Me-amd)2(CO)2": {"125 °C": {"times as long": [1, 10, 100], "Ru": [2.4, 3.7, 6.1]}}, "still_changing_in_the_last_cycle": "50 to 75 °C", "earlier_cycles_that_did_grow_where_the_last_doesn't,_if_ten_or_more": {"75 °C": 73}, "where_the_layer_swings_from_cycle_to_cycle_so_that_the_last_ones'_mean_is_given": "125 °C", "C left in broken ligands by its first dose": [10, 14, 17, 18, 18, 17, 17]}, "RPBE": {"°C": [100, 150, 200, 250, 300, 350, 400], "Ru in a cycle": [0.062, 0.31, 6.2, 17, 27, 42, 36], "Ru from the precursor alone, with no sink for its carbon": [0.059, 0.75, 1.9, 1.9, 0.2, 0.12, 0.086], "Ru from the precursor alone, if its residues can form solids, and its carbon graphite, with no barrier": [0.06, 1.4, 5.0, 21, 9.0, 0.61, 0.086], "atoms a nm² in a cycle with longer doses of Ru(Me-amd)2(CO)2": {"225 °C, where a longer dose's amounts are still changing": {"times as long": [1, 10, 100], "Ru": [13, 35, 120]}, "250 °C": {"times as long": [1, 10, 100], "Ru": [17, 49, 160]}, "275 °C": {"times as long": [1, 10, 100], "Ru": [25, 68, 200]}, "300 °C": {"times as long": [1, 10, 100], "Ru": [27, 92, 280]}}, "still_changing_in_the_last_cycle": "150 and 225 °C", "C left in broken ligands by its first dose": [12, 11, 3.8, 3.9, 4.1, 4.6, 6.7], "at_100_°C_where_the_cycles_give_no_growth": {"left_on_each_nm2": {"O*": 3.2, "Ru(CH3NC(CH3)NCH2)*": 2.9, "CN*": 0.056, "H*": 0.053}, "most_limiting_step": "Ru(CH3NC(CH3)NCH2)* → Ru* + CH3NC(CH3)NCH2*, in the dose and purge of Ru(Me-amd)2(CO)2. Its barrier on the bare face is 1.08 eV. Made ten times faster both ways, it raises the growth a few cycles later from 0.062 to 0.33, the most of 10 tried that pile up no residue. Over the last 20 of 200 more cycles the mean growth is 0.32 with that haste, and 0.064 without. It makes a bare adatom, which real growth may not need."}}, "rev-vdW-DF2, if every adsorbate crowds every other": {"50 °C": "no growth of Ru, with solid C favoured", "75 to 100 °C": "unlimited growth, with solid C favoured", "125 °C": "self-limited growth", "150 to 225 °C": "self-limited growth, with solid C favoured", "250 to 275 °C": "unlimited growth, with solid C favoured", "300 to 500 °C": "no growth of Ru, with solid RuO2 favoured", "525 to 650 °C": "no growth of Ru"}}, "one_simulated_cycle": {"about": "Cycle 4 of rev-vdW-DF2's simulation at 275 °C, on each nm². Only the largest amounts are given.", "doses": [{"dose": "Ru(Me-amd)2(CO)2", "gases_given_off_less_taken_up": {"H2(g)": 41, "CO(g)": 30, "CH3NC(CH3)NCH2(g)": 23, "HCN(g)": 17, "Ru(Me-amd)2(CO)2(g)": -16, "CO2(g)": 3.2, "H2O(g)": 1.3}, "left_after_its_purge": {"C2*": 7.9, "O*": 5.8, "CN*": 0.28}}, {"dose": "H2O", "gases_given_off_less_taken_up": {"H2O(g)": -38, "H2(g)": 38, "CO2(g)": 16, "CO(g)": 0.35, "HCN(g)": 0.019}, "left_after_its_purge": {"O*": 12, "N*": 0.26}}]}, "simulated_window_up_to_400_°C": {"rev-vdW-DF2": "150 to 400 °C", "r²SCAN+rVV10": "200 to 400 °C", "optB88-vdW": "175 and 250 to 400 °C", "RPBE": "225 to 275 °C", "agreement": "All have one, and share 250 to 275 °C.", "rev-vdW-DF2, if every adsorbate crowds every other": "125 °C", "what the precursor's own deposition leaves of each window if its carbon can also become graphite with no barrier": {"rev-vdW-DF2": "none", "r²SCAN+rVV10": "none", "optB88-vdW": "none", "RPBE": "none"}, "caveat": "Within rev-vdW-DF2's window, a long dose of the precursor by itself favours solid C. It might go on decomposing on that solid, which the model can't show, so a real window may end far lower.", "solids_within_a_cycle": "At 275 °C rev-vdW-DF2 favours solid RuO2 after H2O, by 0.11 eV an atom. The model keeps such atoms on top, for another dose to remove, so a real film may be less pure, or that solid.", "self-limited growth, without the window's other conditions": {"rev-vdW-DF2": "150 to 400 °C", "r²SCAN+rVV10": "200 to 400 °C", "optB88-vdW": "125 to 175 and 250 to 400 °C", "RPBE": "225 to 275 °C"}}}